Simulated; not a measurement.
{"formula": "Bi2FeTiO6", "space_group": "Pm", "property": "Bader charges", "method": {"name": "r²SCAN+U (U = 2.5 eV on Fe and 1.4 eV on Ti), with Bader's analysis of the density", "program": "our DFT code", "known_error": "In our tests on over 100 crystals, our DFT code's and VASP's mean charges of an element differed by 0.01 e in the median, and by about 0.3 e at most, in perchlorates, where our DFT code's match a calculation with all the electrons."}, "notes": ["Sites are numbered by element in the order of the structure's list, and are given only where an element's atoms differ by 0.05 e or more.", "A Bader charge is not an oxidation state: in a salt it's usually smaller, and in an alloy it also counts how the atoms share the space.", "Our own script averages the atoms' charges, and gives any maximum of the density on a bond between two like atoms of a non-metal or metalloid to those atoms.", "The values leave out spin–orbit coupling.", "The remaining notes are on the crystal's structure and ground state.", "In our tests on oxides, the gap in r²SCAN with a U missed measured ones by 0.5 eV on average, and was about as often too wide as too narrow.", "With spin–orbit coupling a gap in r²SCAN+U is usually too narrow, so it needn't be nearer the real one than the gap without.", "r²SCAN+U can choose the wrong magnetic order, or give one to a crystal that really has none."], "values": {"mean_charges_e": {"Bi": 1.93, "Fe": 1.45, "Ti": 2.3, "O": -1.27}, "charges_of_unlike_sites_e": {"O1": -1.3, "O2": -1.22, "O3": -1.27, "O4": -1.28}, "mean_basin_volumes_Å3": {"Bi": 19.7, "Fe": 10.9, "Ti": 7.5, "O": 13.8}}, "structure": {"cell": {"a": 4.851, "b": 5.385, "c": 5.381, "beta": 91.06}, "sites": [["Bi", "1a", 0, 0, 0], ["Bi", "1b", 0.0307, 0.5, 0.5406], ["Fe", "1a", 0.4573, 0, 0.5546], ["Ti", "1b", 0.4256, 0.5, 0.0709], ["O", "1a", 0.8438, 0, 0.62], ["O", "1b", 0.7889, 0.5, 0.0712], ["O", "2c", 0.2868, 0.2596, 0.821], ["O", "2c", 0.2952, 0.2621, 0.3093]], "relaxed_in": "r²SCAN+U (U = 2.5 eV on Fe and 1.4 eV on Ti)", "starting_structure": "a calculated one from the Alexandria database"}, "ground_state": {"method": "r²SCAN+U", "program": "our DFT code", "energy_above_hull_meV_per_atom": 46, "magnetic_order": "antiferromagnetic"}, "notes_on_the_results": {"notes": ["The remaining notes are on the crystal's structure and ground state.", "Another structure of this formula, one from the Materials Project in space group P1, lies 7 meV per atom below the crystal."]}, "run_times": {"this_property": ["Our DFT code, r²SCAN+U single point with Bader charges (20 atoms, 144 k-points, spin-polarised): 42 s on 16 vCPUs (AMD EPYC)."]}}